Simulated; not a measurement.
{"formula": "MgHf2O5", "space_group": "Cmcm", "property": "point defect", "of": {"defect": "Al on Mg's site"}, "method": {"name": "HSE06 supercell at one k-point, with the atoms held where r²SCAN left them after a search in PBEsol, and corrected for its size", "program": "VASP 6.6.1, with our DFT code for the band gap and the permittivities, and pydefect 0.10.1 for the correction", "known_error": "Twenty donors' levels were 0.13 eV from measured ones on average, but the eight deeper than 0.1 eV were 0.3 off and the worst 1.2."}, "notes": ["Charges from +1 to −3 were calculated, in a supercell of 80 atoms whose images lie 10.3 Å apart. There, at one mean-value k-point, away from Γ, VASP relaxed 21 defect structures with PBEsol, and then, with r²SCAN, the best at each charge that the defect held. A relaxation stops, often at its first step in the second functional, once it is predicted to gain under 4 meV more in the first or 8 meV in the second, and that gain is counted. One that runs out of steps may have up to 50 meV left. The size correction (after Kumagai and Oba) uses a static permittivity of 11.0 to 13.0 by axis.", "VASP then ran HSE06 on six of the defect's structures and on the perfect cell, with the atoms held. Those are the states that were stable in r²SCAN or might become so, and the hybrid hasn't tested any other charge. The valence-band top is the perfect cell's highest level, moved by r²SCAN's step from its k-point to the true top, and the gap of 6.5 eV is HSE06's by our DFT code. These values leave out spin–orbit coupling, which hardly changes the ground state's gap.", "This Al has its usual valence at a charge of +1, so at −2 the last electrons may be trapped on the host's atoms beside it. Only the nearest neighbours are listed, so longer bonds may be left out.", "The remaining notes are on the crystal's structure and ground state.", "The gap in r²SCAN is typically 20 to 30% too narrow, by our tests."], "caution": "Some of these results are doubtful; see the notes after them.", "structure": {"cell": {"a": 3.953, "b": 10.297, "c": 10.407}, "sites": [["Mg", "4c", 0, 0.1854, 0.25], ["Hf", "8f", 0, 0.1369, 0.5684], ["O", "4c", 0, 0.7717, 0.25], ["O", "8f", 0, 0.0491, 0.1136], ["O", "8f", 0, 0.3063, 0.0672]], "relaxed_in": "r²SCAN", "starting_structure": "a guess, made by putting other elements into another crystal's structure, and relaxing or resizing it with learned potentials"}, "values": {"host_band_gap_eV": 6.45, "stable_charges": null, "transition_levels": [{"charges": "+1/-1", "above_valence_band_eV": null, "below_conduction_band_eV": null}, {"charges": "-1/-2", "above_valence_band_eV": null, "below_conduction_band_eV": null}]}, "ground_state": {"method": "r²SCAN", "program": "our DFT code", "energy_above_hull_meV_per_atom": 42, "magnetic_order": "none"}, "notes_on_the_results": {"notes": ["As the Fermi level rises through the gap, the defect's charge seems to go from +1 to −1, then −2. (+1/−1) isn't settled: at a charge of 0, the study in r²SCAN, with self-interaction taken out, traps its electron, and the hybrid binds it less than that study does, and by under 0.6 eV if at all, on a structure from that study. Whatever that state's energy, the charges +1 and −1 cross 5.76 eV above the valence-band top and 0.69 eV below the conduction-band bottom, so the donor level is at least that deep. The charge of −1 may not be stable at all, since the state at a charge of 0 may lie lower. (−1/−2) isn't settled, and came out 6.14 eV above the valence-band top and 0.31 eV below the conduction-band bottom.", "Counting from the valence-band top, the study from r²SCAN's energies, in the same gap, has (+1/0) at 5.40 eV; (0/−2) unsettled at 6.00 eV. That study's energy at a charge of 0 isn't plain r²SCAN's, whose self-interaction tends to spread a carrier. The trapped electron's energy is taken from its orbital, as calculated in the same structure without that carrier.", "At a charge of +1, it has 6 O at 1.84 to 2.44 Å, where Mg had 6 O at 2.00 to 2.27 Å. At a charge of −1, it has 3 O at 1.84 to 1.92 Å, where Mg had 6 O at 2.00 to 2.27 Å (of which 3 O are now 3.45 to 4.07 Å away), and lies 1.6 Å off the site. At a charge of −2, with one unpaired electron and 73% of the atoms' spin on two Hf, it has 3 O at 1.79 to 1.91 Å, where Mg had 6 O at 2.00 to 2.27 Å (of which 3 O are now 3.42 to 3.89 Å away), and lies 1.5 Å off the site.", "With self-interaction taken out, the study in r²SCAN traps an electron 1.05 eV from the conduction-band bottom, at a charge of 0. Methods can differ by half an eV or more on such a carrier, even on one structure.", "These further numbers aren't settled. A state at a charge of 0 isn't counted, since a carrier is bound less than in r²SCAN with its self-interaction taken out. If it is counted, then by HSE06's own states, at +1, 0, −1, −2 and −3, the metastable (+1/0) lies 0.55 eV below the conduction-band bottom.", "HSE06 often makes so wide a gap too narrow, by a few tenths of an eV or, in the widest, by over 2 eV, so levels may lie further from one edge or both than is given, and one just inside the true gap may be missed."]}, "run_times": {"this_property": ["Our DFT code, r²SCAN single point (16 atoms, 48 k-points): 11 s on 4 vCPUs (AMD EPYC).", "Our DFT code, HSE06 single point with band energies (16 atoms, 24 k-points, bands at 2 k-points): 48 s on 16 vCPUs (AMD EPYC).", "Our DFT code, r²SCAN single point with band energies (16 atoms, 96 k-points, bands at 4 k-points): 11 s on 4 vCPUs (AMD EPYC).", "Our DFT code, r²SCAN DFPT Γ-point phonons, permittivity and Born charges with their ground state (16 atoms, 48 k-points, further k-points of its own for the field's response): 34 s on 16 vCPUs (AMD EPYC).", "pydefect, finite-size charge corrections, 32 runs: 2 to 5 s each on 4 vCPUs (AMD EPYC), summing to 93 s.", "Its runs, timed or not, include those on the perfect crystal, and the semilocal search for the defect's structures."]}}